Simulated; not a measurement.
{"formula": "FeCo2GaN", "space_group": "P4/mmm", "property": "Bader charges", "method": {"name": "r²SCAN, with Bader's analysis of the density", "program": "our DFT code", "known_error": "In our tests on over 100 crystals, our DFT code's and VASP's mean charges of an element differed by 0.01 e in the median, and by about 0.3 e at most, in perchlorates, where our DFT code's match a calculation with all the electrons."}, "notes": ["A Bader charge is not an oxidation state: in a salt it's usually smaller, and in an alloy it also counts how the atoms share the space.", "Our own script averages the atoms' charges, and gives any maximum of the density on a bond between two like atoms of a non-metal or metalloid to those atoms.", "Electrons between the atoms, as in an electride, count as an atom's unless the density has a maximum there.", "The remaining notes are on the crystal's structure and ground state.", "r²SCAN can give a metal moments that are too large, or that the real one lacks, and can choose the wrong order.", "r²SCAN puts the magnetic metals Cr, Fe and Co too low in energy beside many of their compounds, so this crystal's energy above the hull may be too high."], "caution": "The crystal's structure or ground state is in some doubt; see the notes after the results.", "values": {"mean_charges_e": {"Fe": 0.6, "Co": 0.29, "Ga": 0.19, "N": -1.37}, "mean_basin_volumes_Å3": {"Fe": 10.2, "Co": 10.6, "Ga": 13.3, "N": 7.7}}, "structure": {"cell": {"a": 3.721, "c": 3.787}, "sites": [["Fe", "1a", 0, 0, 0], ["Co", "2e", 0, 0.5, 0.5], ["Ga", "1c", 0.5, 0.5, 0], ["N", "1b", 0, 0, 0.5]], "relaxed_in": "r²SCAN", "starting_structure": "a calculated one from the Alexandria database"}, "ground_state": {"method": "r²SCAN", "program": "our DFT code", "energy_above_hull_meV_per_atom": 269, "magnetic_order": "antiferromagnetic"}, "notes_on_the_results": {"notes": ["The remaining notes are on the crystal's structure and ground state.", "In its magnetic order, a distortion shifts atoms by up to 0.03 Å, which is averaged out in the structure that is given."]}, "run_times": {"this_property": ["Our DFT code, r²SCAN single point with Bader charges (10 atoms, 800 k-points, spin-polarised): 68 s on 4 vCPUs (AMD EPYC)."]}}